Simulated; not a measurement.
{"formula": "C8H16BrCoN4O5", "space_group": "P2_1/m", "property": "spin–orbit splittings at the band edges", "method": {"name": "r²SCAN with spin–orbit coupling", "program": "dft", "known_error": "In our tests on 11 semiconductors with no atom heavier than tellurium, r²SCAN's split-off energies were typically 5% under the measured ones (in Carrier and Wei, arXiv:cond-mat/0403409), while its gaps are usually too narrow, and its spin splittings have had only one test against measurement (Sakano et al., arXiv:1205.3005)."}, "notes": ["The bands, and so the gap, were made self-consistent with spin–orbit coupling, with no atom moved.", "The crystal has an inversion, which with time reversal keeps every level twofold, so no band's spins are split.", "Coordinates of k are in the reciprocal axes of the conventional cell."], "caution": "The crystal's structure or ground state is in some doubt; see the notes after the results.", "values": {"r²SCAN_gap_without_the_coupling_eV": 1.82, "r²SCAN_gap_with_the_coupling_eV": 1.82, "valence_top_at": "zone-boundary point k = (0.5, 0, 0)", "conduction_bottom_at": "near k = (0.42, 0, −0.42)", "valence_spin_splitting_meV": 0, "valence_spin_splitting_coefficient_α_eV_Å": 0, "conduction_spin_splitting_meV": 0, "conduction_spin_splitting_coefficient_α_eV_Å": 0}, "structure": {"cell": {"a": 7.432, "b": 8.656, "c": 10.565, "beta": 93.25}, "sites": [["N", "4f", 0.0297, 0.1072, 0.2937], ["N", "4f", 0.1961, 0.6067, 0.936], ["H", "4f", 0.0665, 0.0592, 0.7998], ["H", "4f", 0.1408, 0.1588, 0.03], ["H", "4f", 0.2269, 0.5489, 0.4621], ["H", "4f", 0.2236, 0.1056, 0.5711], ["H", "4f", 0.3394, 0.6015, 0.2253], ["H", "4f", 0.3931, 0.0988, 0.4606], ["H", "4f", 0.3775, 0.0483, 0.1163], ["H", "4f", 0.4672, 0.1052, 0.8643], ["Co", "2e", 0.9121, 0.25, 0.1788], ["C", "4f", 0.1367, 0.1655, 0.382], ["C", "4f", 0.2509, 0.0743, 0.474], ["C", "4f", 0.2894, 0.6659, 0.0322], ["C", "4f", 0.3896, 0.5753, 0.1325], ["O", "2e", 0.1293, 0.25, 0.0878], ["O", "4f", 0.0163, 0.5474, 0.2823], ["O", "4f", 0.177, 0.0436, 0.9187], ["Br", "2e", 0.6498, 0.25, 0.2973]], "relaxed_in": "r²SCAN+rVV10", "starting_structure": "a measured one from the Crystallography Open Database"}, "ground_state": {"method": "r²SCAN+rVV10", "program": "dft", "energy_above_hull_meV_per_atom": 322, "magnetic_order": "none"}, "notes_on_the_results": {"notes": ["Without the coupling, neither edge is a threefold level that lies clear of the other bands, so no split-off energy is given.", "The remaining notes are on the crystal's structure and ground state.", "In our tests on crystals of molecules, so narrow a gap in r²SCAN+rVV10 was typically 40 to 50% narrower than HSE06's."]}, "run_times": {"this_property": ["r²SCAN single point, 2 runs (70 atoms): 13 s (18 k-points) and 22 s (60 k-points) on 16 vCPUs (Intel Xeon).", "r²SCAN single point with band energies, 3 runs (70 atoms, 18 k-points): from 32 s (bands at 46 k-points) to 37 s (bands at 36 k-points) on 16 vCPUs (Intel Xeon), summing to 1.8 min.", "r²SCAN+SOC single point with band energies (70 atoms, 18 k-points, with a search for the band edges over many further k-points): 20 s on 16 vCPUs (AMD EPYC).", "Together these used 43 vCPU-minutes."]}}